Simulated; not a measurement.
{"formula": "Cs2NaIrH6", "space_group": "P-3m1", "property": "spin–orbit splittings at the band edges", "method": {"name": "r²SCAN with spin–orbit coupling", "program": "our DFT code", "known_error": "In our tests on 11 semiconductors with no atom heavier than tellurium, r²SCAN's split-off energies were typically 5% under the measured ones (in Carrier and Wei, arXiv:cond-mat/0403409), while its gaps are usually too narrow, and its spin splittings have had only one test against measurement (Sakano et al., arXiv:1205.3005)."}, "notes": ["The bands, and so the gap, were made self-consistent with spin–orbit coupling, with no atom moved.", "The crystal has an inversion, which with time reversal keeps every level twofold, so no band's spins are split.", "The remaining notes are on the crystal's structure and ground state.", "The gap in r²SCAN is typically 20 to 30% too narrow, by our tests.", "With spin–orbit coupling a gap in r²SCAN is usually too narrow, so it needn't be nearer the real one than the gap without."], "values": {"r²SCAN_gap_without_the_coupling_eV": 3.02, "r²SCAN_gap_with_the_coupling_eV": 2.67, "valence_top_at": "A", "conduction_bottom_at": "Γ", "valence_spin_splitting_meV": 0, "valence_spin_splitting_coefficient_α_eV_Å": 0, "conduction_spin_splitting_meV": 0, "conduction_spin_splitting_coefficient_α_eV_Å": 0}, "structure": {"cell": {"a": 6.338, "c": 5.601}, "sites": [["Cs", "2d", "1/3", "2/3", 0.2954], ["Na", "1a", 0, 0, 0], ["Ir", "1b", 0, 0, 0.5], ["H", "6i", 0.1269, 0.8731, 0.6694]], "relaxed_in": "r²SCAN", "starting_structure": "a guess, made by putting other elements into another crystal's structure, and relaxing or resizing it with learned potentials"}, "ground_state": {"method": "r²SCAN", "program": "our DFT code", "energy_above_hull_meV_per_atom": 0, "magnetic_order": "none"}, "repeats": [{"of": "a study of the band edges with spin–orbit coupling", "report": ["VASP calculated the crystal again in r²SCAN with spin–orbit coupling, self-consistently and with no atom moved. VASP's levels were taken at the k-points of our DFT code's edges. The bands without the coupling are our DFT code's.", "Band gap with the coupling: 2.69 eV, indirect, from A to Γ. At the conduction edge's k-point the direct gap is only 37 meV wider.", "Without the coupling, the valence edge at Γ has three levels within 315 meV. With it, the second pair of levels there lies 517 meV lower than the first, and the third 742 meV lower. The closest fit to one threefold level has a split-off energy of 584 meV, with the reverse of the coupling's sign in p orbitals. That doesn't count as a value, since levels so far apart may be unrelated, and fit by chance.", "Without the coupling, the conduction edge isn't a threefold level that lies clear of the other bands, so it gets no split-off energy.", "The crystal has an inversion, which with time reversal keeps every level twofold, so no band's spins are split."]}], "notes_on_the_results": {"notes": ["Without the coupling, the valence edge at Γ has three levels within 315 meV. With it, the second pair of levels there lies 528 meV lower than the first, and the third 755 meV lower. The closest fit to one threefold level has a split-off energy of 597 meV, with the reverse of the coupling's sign in p orbitals. That doesn't count as a value, since levels so far apart may be unrelated, and fit by chance.", "Without the coupling, the conduction edge isn't a threefold level that lies clear of the other bands, so it gets no split-off energy."]}, "run_times": {"this_property": ["Our DFT code, r²SCAN+SOC single point with band energies (10 atoms, 4×4×4 k-mesh, with a search for the band edges over many further k-points): 6 s on 16 vCPUs (AMD EPYC)."]}}